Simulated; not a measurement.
{"formula": "Fe2V3O8", "space_group": "Cmc2_1", "property": "Bader charges", "method": {"name": "r²SCAN+U (U = 2.5 eV on Fe and 1 eV on V), with Bader's analysis of the density", "program": "our DFT code", "known_error": "In our tests on over 100 crystals, our DFT code's and VASP's mean charges of an element differed by 0.01 e in the median, and by about 0.3 e at most, in perchlorates, where our DFT code's match a calculation with all the electrons."}, "notes": ["Sites are numbered by element in the order of the structure's list, and are given only where an element's atoms differ by 0.05 e or more.", "A Bader charge is not an oxidation state: in a salt it's usually smaller, and in an alloy it also counts how the atoms share the space.", "Our own script averages the atoms' charges, and gives any maximum of the density on a bond between two like atoms of a non-metal or metalloid to those atoms.", "The remaining notes are on the crystal's structure and ground state.", "In our tests on oxides, the gap in r²SCAN with a U missed measured ones by 0.5 eV on average, and was about as often too wide as too narrow.", "r²SCAN+U can choose the wrong magnetic order, or give one to a crystal that really has none.", "With a U, an order of the d orbitals can distort a crystal far more than it really does."], "values": {"mean_charges_e": {"Fe": 1.89, "V": 2.03, "O": -1.23}, "charges_of_unlike_sites_e": {"Fe1": 1.93, "Fe2": 1.85, "V1": 2.11, "V2": 1.99, "O1": -1.29, "O2": -1.3, "O3": -1.22, "O4": -1.11, "O5": -1.28, "O6": -1.2}, "mean_basin_volumes_Å3": {"Fe": 8.6, "V": 7.4, "O": 12.3}}, "structure": {"cell": {"a": 5.958, "b": 9.959, "c": 9.265}, "sites": [["Fe", "4a", 0, 0.1669, 0], ["Fe", "4a", 0, 0.172, 0.3951], ["V", "4a", 0, 0.3468, 0.7209], ["V", "8b", 0.2454, 0.4212, 0.2095], ["O", "4a", 0, 0.0125, 0.8426], ["O", "4a", 0, 0.1741, 0.6021], ["O", "4a", 0, 0.3302, 0.1176], ["O", "4a", 0, 0.494, 0.8291], ["O", "8b", 0.224, 0.2438, 0.8444], ["O", "8b", 0.2498, 0.0827, 0.1063]], "relaxed_in": "r²SCAN+U (U = 2.5 eV on Fe and 1 eV on V)", "starting_structure": "a calculated one from the Materials Project"}, "ground_state": {"method": "r²SCAN+U", "program": "our DFT code", "energy_above_hull_meV_per_atom": 20, "magnetic_order": "antiferromagnetic"}, "notes_on_the_results": {"notes": ["The remaining notes are on the crystal's structure and ground state.", "The crystal's relaxation began in space group P6_3mc with 26 atoms in the primitive cell, and didn't keep that symmetry."]}, "run_times": {"this_property": ["Our DFT code, r²SCAN+U single point with Bader charges (26 atoms, 144 k-points, spin-polarised): 93 s on 16 vCPUs (AMD EPYC)."]}}